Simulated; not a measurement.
{"formula": "LaNiPdGe2", "space_group": "I-4m2", "property": "optical response and colour of a metal", "method": {"name": "r²SCAN", "program": "dft", "known_error": "In our tests on 21 metals, its reflectance near 633 nm missed the measured one by 4 percentage points in the median, but by 19 to 28 in copper, TiN and AuAl₂, and in an earlier test by 38 in VN."}, "notes": ["The spectrum is that of independent particles, without local fields or spin–orbit coupling. The free electrons' damping isn't calculated, but taken as 0.1 eV. The transitions between bands are smeared by 0.1 eV, and their lifetimes, which would smooth peaks and dips, are left out.", "A reflectance is a flat surface's at normal incidence, and the colour is that of its mirror reflection in daylight. They and ε are means over polarisations. The film is free-standing and has that mean ε, and the sunlight is AM1.5G. The sphere is far smaller than the wavelength, and a value for a range is a mean over photon energy. The dip is the lowest clear local minimum from 390 to 750 nm, and its place is only rough.", "r²SCAN misplaces the f levels of La, so the transitions from or to them are unreliable.", "The lowest plasmon is taken as the first energy at which ε₁ rises through zero with an ε₂ under 2, or under 5 if that zero is sharp. The strongest peak of energy loss can lie far higher. Over 8 eV ε₁ often grazes zero, so the plasmon can be many eV wide, and another zero could have counted. Its energy hasn't been tested against measurement."], "caution": "The crystal's structure or ground state is in some doubt; see the notes after the results.", "values": {"unscreened_plasma_energy_of_free_electrons_eV": 4.69, "least_unscreened_plasma_energy_over_polarisations_eV": 4.18, "polarisation_of_plasmon_and_onset": "along c", "lowest_plasmon_eV": 14.3, "interband_onset_eV": null, "reflectance_percent": {"450 nm": 42, "550 nm": 44, "633 nm": 40, "650 nm": 39}, "permittivity_at_633_nm": {"ε1": 4.1, "ε2": 11}, "dip_in_reflectance": {"wavelength_nm": 660, "reflectance_percent": 38}, "interband_ε2": {"0.5 eV": 52, "0.75 eV": 26, "1 eV": 19, "1.25 eV": 12, "1.5 eV": 11, "2 eV": 12, "3 eV": 9.5, "5 eV": 11}, "colour_CIELAB": {"L*": 72, "a*": -3, "b*": 1, "C*": 3}, "sunlight_absorbed_by_an_opaque_piece_percent": 46, "daylight_through_a_10_nm_film_percent": 34, "width_of_hyperbolic_range_eV": 0.0, "absorption_of_a_small_sphere_in_water_um2_per_um3": {"400 to 700 nm": 20, "700 to 1350 nm": 9.5}, "mean_interband_ε2_from_800_to_2500_nm": 21}, "structure": {"cell": {"a": 4.289, "c": 10.043}, "sites": [["La", "2a", 0, 0, 0], ["Ni", "2c", 0, 0.5, 0.25], ["Pd", "2d", 0, 0.5, 0.75], ["Ge", "4e", 0, 0, 0.3713]], "relaxed_in": "r²SCAN", "starting_structure": "a calculated one from the Alexandria database"}, "ground_state": {"method": "r²SCAN", "program": "dft", "energy_above_hull_meV_per_atom": 51, "magnetic_order": "none"}, "notes_on_the_results": {"notes": ["The free electrons' plasma energy is 4.69 eV (4.2 across c and 5.6 along c). The plasmon is given for light polarised along c, where the crystal conducts best. That polarisation's ε₁ first rises through zero at 1.86 eV, but with an ε₂ of 7.5 that is too damped to count as a plasmon. The lowest zero that is sharp, or has little loss, is the plasmon at 14.30 eV.", "Up to 8 eV, the mean ε₂ of the transitions between bands has local peaks of 13 at 2.3 eV and 11 at 4.8 eV. For light polarised along c, the ε₂ of the transitions between bands is already over 1 at 0.3 eV, the lowest energy that is looked at, so no onset is given. A clear window, in which it stays under 1 just above the plasmon, is looked for only where the plasmon lies under 5 eV.", "At 633 nm, depending on the polarisation, it reflects 41% across c and 38% along c, a contrast of 3 points.", "Between 0.5 and 5 eV, a small sphere of it in water absorbs with its most prominent peak at 3.20 eV, where its cross-section for each volume is 33 μm² per μm³ and ε is 0.16 + 6.9i for the polarisation that absorbs most. By 5 eV that cross-section has risen further, to 43. The sphere's plasmon needs ε₁ near −3.5 and a small ε₂.", "From 5.06 eV to 5.67 eV, ε₁ is negative for one polarisation and positive for another, and that is the widest of several such stretches. But to count as hyperbolic it has to be larger in size than ε₂ in both, and no such range is 0.05 eV wide. Within that stretch it comes nearest at 5.18 eV, where ε is −0.86 + 10i across c and 0.90 + 9.8i along c.", "The remaining notes are on the crystal's structure and ground state.", "The crystal lies 51 meV per atom above another structure of this formula, one built by analogy with a form of LaPdPtGe₂, in space group P4/nmm."]}, "run_times": {"this_property": ["r²SCAN single point with independent-particle optics (5 atoms, 600 k-points, 89 bands, k·p interpolation between the k-points): 87 s on 4 vCPUs (Intel Xeon)."]}}